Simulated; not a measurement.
{"formula": "Sc2AlCrO6", "space_group": "R3", "property": "Bader charges", "method": {"name": "r²SCAN+U (U = 1 eV on Cr), with Bader's analysis of the density", "program": "our DFT code", "known_error": "In our tests on over 100 crystals, our DFT code's and VASP's mean charges of an element differed by 0.01 e in the median, and by about 0.3 e at most, in perchlorates, where our DFT code's match a calculation with all the electrons."}, "notes": ["A Bader charge is not an oxidation state: in a salt it's usually smaller, and in an alloy it also counts how the atoms share the space.", "Our own script averages the atoms' charges, and gives any maximum of the density on a bond between two like atoms of a non-metal or metalloid to those atoms.", "The remaining notes are on the crystal's structure and ground state.", "In our tests on oxides, the gap in r²SCAN with a U missed measured ones by 0.5 eV on average, and was about as often too wide as too narrow.", "r²SCAN+U can choose the wrong magnetic order, or give one to a crystal that really has none."], "values": {"mean_charges_e": {"Sc": 2.1, "Al": 2.59, "Cr": 1.86, "O": -1.44}, "mean_basin_volumes_Å3": {"Sc": 8.5, "Al": 3.2, "Cr": 7.7, "O": 12.3}}, "structure": {"cell": {"a": 5.119, "c": 13.447}, "sites": [["Sc", "3a", 0, 0, 0], ["Sc", "3a", 0, 0, 0.4986], ["Al", "3a", 0, 0, 0.2126], ["Cr", "3a", 0, 0, 0.7104], ["O", "9b", 0.0508, 0.3423, 0.281], ["O", "9b", 0.0583, 0.6999, 0.7842]], "relaxed_in": "r²SCAN+U (U = 1 eV on Cr)", "starting_structure": "a calculated one from the Alexandria database"}, "ground_state": {"method": "r²SCAN+U", "program": "our DFT code", "energy_above_hull_meV_per_atom": 52, "magnetic_order": "antiferromagnetic"}, "run_times": {"this_property": ["Our DFT code, r²SCAN+U single point with Bader charges (20 atoms, 256 k-points, spin-polarised): 51 s on 16 vCPUs (AMD EPYC)."]}}